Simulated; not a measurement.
{"formula": "CdSe", "space_group": "F-43m", "property": "the elastic constants, and the bulk, shear and Young's moduli", "method": {"name": "small strains, starting from the crystal as relaxed in revPBE", "program": "our DFT code", "run_in": "revPBE", "as_run": ["Our DFT code strained the relaxed crystal, in revPBE."], "in_general": "The cell is strained slightly along each independent direction, its atoms are relaxed, and the elastic constants are read from the stresses, in the ground state's own method and magnetic order. The moduli are Hill's means for a dense polycrystal at 0 K. They say how a perfect crystal gives at first, and nothing of when it yields or breaks. Our DFT code, VASP or ABINIT gives the forces and stresses, and our own scripts fit the constants to them. Outside our DFT code they also relax the atoms, and they correct VASP's stress for its cutoff."}, "notes": ["Our DFT code strained the relaxed crystal, in revPBE."], "structure": {"cell": {"a": 6.26}, "sites": [["Cd", "4a", 0, 0, 0], ["Se", "4c", 0.25, 0.25, 0.25]], "relaxed_in": "revPBE", "starting_structure": "a calculated one from the Materials Project"}, "values": {"bulk_modulus_in_GPa": 40, "shear_modulus_in_GPa": 15, "Young's_modulus_in_GPa": 40}, "notes_on_the_results": {"notes": ["Elastic constants in GPa (atoms relaxed under strains of about 1%): C₁₁ = 52.2, C₁₂ = 34.5, C₄₄ = 21.2.", "A polycrystal, by Hill's mean: bulk modulus 40.4 GPa, shear modulus 14.9 GPa, Young's modulus 39.9 GPa, Poisson's ratio 0.34."]}, "run_times": {"this_calculation": ["Our DFT code, revPBE relaxation in a fixed cell for the elastic constants, 2 runs (2 atoms, 1,024 k-points, 3 steps): 9 s each on 4 vCPUs (AMD EPYC)."]}}